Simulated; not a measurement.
{"formula": "CrUO4", "space_group": "Pbcn", "property": "effective masses", "method": {"name": "r²SCAN+U without spin–orbit coupling or phonons, as the bare bands' conductivity masses, averaged over each edge's carriers at 300 K", "program": "The DFT code and BoltzTraP2 26.3.1"}, "notes": ["A carrier's mass is the harmonic mean over directions.", "The distance to the next band is the least at one k-point, among the states within 0.1 eV of the edge.", "A density-of-states mass is that of one band with both spins which would hold as many carriers.", "The moments are held in their order, which a real crystal may have lost at 300 K. Another order, even of nearly the same energy, can halve or double a heavy mass.", "Values are capped at 50 mₑ. A heavier mass is only rough, and the interpolation's noise can make it far too light.", "These masses can depend strongly on the U, and with the same U two codes differed by a quarter in one of our tests. Real carriers in such a crystal may hop as small polarons, which are left out.", "In reality an actinide's 5f bands are much changed by spin–orbit coupling and by correlation, which are left out, so the figures for any edge that is made of them are only a rough guide.", "Coordinates of k are in the reciprocal axes of the conventional cell.", "The remaining notes are on the crystal's structure and ground state.", "The ground state's moments on uranium are the spins alone, without the orbital moments that spin–orbit coupling brings. The real moments on uranium, and their order, may be quite different, or they may vanish.", "In our tests on oxides, the gap in r²SCAN with a U missed measured ones by 0.5 eV on average, and was about as often too wide as too narrow.", "With spin–orbit coupling a gap in r²SCAN+U is usually too narrow, so it needn't be nearer the real one than the gap without.", "r²SCAN+U can choose the wrong magnetic order, or give one to a crystal that really has none."], "caution": "Some of these results are doubtful; see the notes after them.", "structure": {"cell": {"a": 4.874, "b": 11.837, "c": 5.095}, "sites": [["Cr", "4c", 0, 0.0633, 0.25], ["U", "4c", 0, 0.3328, 0.25], ["O", "8d", 0.2207, 0.1886, 0.0955], ["O", "8d", 0.2747, 0.4483, 0.0705]], "relaxed_in": "r²SCAN+U (U = 1 eV on Cr and 1 eV on uranium)", "starting_structure": "a measured one from the Crystallography Open Database"}, "values": {"electron_mass_mₑ": 8.9, "electron_masses_by_direction_mₑ": {"along a": 5.6, "along c": 7.8, "along b": 31}, "electron_density_of_states_mass_mₑ": 8.1, "effective_density_of_conduction_states_at_300_K_per_cm3": 5.8e+20, "conduction_bottom_at": "Γ", "distance_to_the_next_conduction_band_of_its_spin_eV": 0.0, "distance_to_the_conduction_bottom_of_the_other_spin_eV": 0.46, "hole_mass_mₑ": 7.0, "hole_masses_by_direction_mₑ": {"along a": 2.8, "along c": 14, "along b": "over 50"}, "hole_density_of_states_mass_mₑ": 11, "effective_density_of_valence_states_at_300_K_per_cm3": 9.7e+20, "valence_top_at": "near k = (0.47, 0.5, 0.32)", "distance_to_the_next_valence_band_of_its_spin_eV": 0.0, "distance_to_the_valence_top_of_the_other_spin_eV": 1.03}, "ground_state": {"method": "r²SCAN+U", "program": "dft", "energy_above_hull_meV_per_atom": 0, "magnetic_order": "ferromagnetic"}, "notes_on_the_results": {"notes": ["Holes, whose edge lies at a point near k = (0.47, 0.5, 0.32): 2.83 mₑ along a, 14.3 along c and 190 along b, with a harmonic mean of 7.01. Their density-of-states mass, that of one band with both spins which would hold as many carriers as all their valleys do, is 11.5 mₑ. At the edge's own wavevector, the next band of its spin lies 0.02 eV lower. Among the states within 0.1 eV of the edge, that vertical distance falls to zero. The other spin's edge lies about 1.03 eV lower.", "HSE06 puts the conduction bottom near k = (0.45, 0.44, 0.28), so the electrons' masses may differ from these.", "HSE06 puts the valence top near k = (0.45, 0.44, 0.28), so the holes' masses may differ from these.", "The gap of these bands, 1.94 eV, is well under HSE06's, 3.32, so their edges may be other states than the real ones, or have other shapes."], "on_the_method": {"known_error": "We have no test on magnets or on bands as narrow as its electrons' and holes', whose masses depend strongly on the functional and the U, and whose real carriers often hop as small polarons."}}, "run_times": {"this_property": ["r²SCAN+U single point with band energies, 6 runs (24 atoms, 144 k-points, spin-polarised): from 60 s (bands at 46 k-points) to 6.2 min (bands at 320 k-points) on 16 vCPUs (AMD EPYC), summing to 18 min.", "BoltzTraP2, band interpolation and Boltzmann transport (24 atoms, 26 bands, 409 irreducible k-points): 13 s on 4 vCPUs (AMD EPYC).", "Together these used 4.9 vCPU-hours."]}}